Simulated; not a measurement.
{"formula": "Li2Fe3(P2O7)2", "space_group": "P2_1/c", "property": "band gap and magnetic moments under pressure", "method": {"name": "r²SCAN+U (U = 2.5 eV on Fe), from cells of slightly less and more volume with the shape and atoms relaxed, at 0 K", "program": "dft", "known_error": "In our tests of r²SCAN on nine mostly stiff crystals without moments, the gap's dE/d ln V was on average 1.0 eV from the measured one and its dE/dP 7 meV per GPa, though a soft crystal's error per GPa can be many times that, and those tests say nothing of a magnet's slopes."}, "notes": ["The remaining notes are on the crystal's structure and ground state.", "In our tests on oxides, the gap in r²SCAN with a U missed measured ones by 0.5 eV on average, and was about as often too wide as too narrow.", "r²SCAN+U can choose the wrong magnetic order, or give one to a crystal that really has none."], "caution": "The crystal's structure or ground state is in some doubt; see the notes after the results.", "structure": {"cell": {"a": 7.319, "b": 7.884, "c": 9.459, "beta": 109.38}, "sites": [["Li", "4e", 0.2984, 0.089, 0.8721], ["Fe", "2a", 0, 0, 0], ["Fe", "4e", 0.1959, 0.1206, 0.5227], ["P", "4e", 0.115, 0.7081, 0.8035], ["P", "4e", 0.4048, 0.0424, 0.2763], ["O", "4e", 0.0177, 0.211, 0.8607], ["O", "4e", 0.0386, 0.5823, 0.8925], ["O", "4e", 0.1499, 0.6204, 0.3783], ["O", "4e", 0.2896, 0.104, 0.1179], ["O", "4e", 0.3175, 0.6404, 0.7997], ["O", "4e", 0.3842, 0.1621, 0.3952], ["O", "4e", 0.3875, 0.494, 0.2067]], "relaxed_in": "r²SCAN+U (U = 2.5 eV on Fe)", "starting_structure": "a calculated one from the Materials Project"}, "values": {"gap_slope_with_pressure_meV_per_GPa": -29.4, "gap_slope_with_log_volume_eV": 2.37, "least_direct_gap_slope_with_log_volume_eV": 2.34, "log_moment_slope_with_log_volume": 0.0, "hydrostatic_bulk_modulus_GPa": 80.5}, "ground_state": {"method": "r²SCAN+U", "program": "dft", "energy_above_hull_meV_per_atom": 0, "band_gap_eV": 3.34, "magnetic_order": "antiferromagnetic"}, "notes_on_the_results": {"notes": ["With 2% less and more volume (steps of 0.02 in ln V), and the shape and atoms relaxed, in the same magnetic order, the pressure changes by +1.71 and −1.51 GPa, which is a bulk modulus of 80.5 GPa. Each 1% of volume changes a by 0.32%, b by 0.31% and c by 0.40%, and the angles too.", "The r²SCAN+U gap changes by −47 meV when squeezed and by +48 meV when stretched, so dE/d ln V is 2.37 eV and dE/dP is −29.4 meV per GPa.", "The least direct gap changes by −46 meV when squeezed and by +48 meV when stretched, so its dE/d ln V is 2.34 eV and its dE/dP is −29.1 meV per GPa.", "The integral of the spin density's size, which is 0.52 μB per atom, changes by −0.01% when squeezed and by +0.01% when stretched, so d ln m/d ln V is 0.00.", "The remaining notes are on the crystal's structure and ground state.", "Learned potentials relaxed some other structures of this formula and put them higher, and DFT didn't calculate them, so one may still be lower."]}, "run_times": {"this_property": ["r²SCAN+U relaxation in a fixed cell, 9 runs (46 atoms, 80 k-points, spin-polarised): from 1.9 min (2 steps) to 7.2 min (8 steps) on 16 vCPUs (AMD EPYC), summing to 42 min.", "r²SCAN+U single point with band energies, 3 runs (46 atoms, 80 k-points, spin-polarised): from 78 s (bands at 41 k-points) to 2.1 min (bands at 40 k-points) on 16 vCPUs (AMD EPYC), summing to 4.9 min.", "Together these used 12 vCPU-hours."]}}